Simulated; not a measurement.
{"material": "amorphous Ta₀.₉Ga₀.₁O₂.₄ on 4H-SiC", "family": "amorphous insulators on GaN and silicon carbide", "design": {"channel": "4H-SiC", "host": "Ta", "guest": "Ga", "share": 0.1, "nitrogen": 0}, "what": "one cell of amorphous Ta₀.₉Ga₀.₁O₂.₄", "formula": "Ga3Ta27O72", "method": "Quenched from the melt with the learned potential PET-MAD, which also gave the vibrations, and relaxed with its cell in r²SCAN (our DFT code). The gap with vibrations is from one snapshot, so its difference from the gap at rest is noisy. A gap is at Γ. It passes over one filled level for every 20 anions, and up to as many empty ones that are spread over fewer than ten atoms. The optical permittivity is from r²SCAN in VASP.", "check_against_measurements": {"summary": "Barriers for holes were compared with 18 photoemission values from three groups, mostly of simple oxides on GaN. A change of insulator within one group's values was 0.63 eV off, against 1.03 eV for predicting no change, but among the metal oxides alone it was hardly better than predicting no change. Barriers for electrons failed the same check (1.6 eV off, no better than no change), and oxynitrides, the interface's own dipole and the other properties are unchecked.", "properties": {"barrier for holes": {"bar": "missed, with an error in a change of 0.63 eV, where 0.5 was allowed and predicting no change gives 1.03", "least_change_taken_as_resolved": "0.65 eV"}}, "failed": {"barrier for electrons": "an error in a change of 1.63 eV, against a bar of 0.50 and 1.60 for predicting no change"}}, "known_limit": "Against 12 measured cases on GaN and SiC, ten of this method's conduction edges were within about 0.8 eV, as often high as low. MgO's was about 3 eV too low, and that of an oxide of Al and Ti 1.5 eV too high. So a change in the barrier for electrons between insulators was no better than predicting none.", "caveats": ["By our own rule, a cell is partly crystallised if its cations' strongest Bragg peak is over half a perfect crystal's. Glassy ones have 0.15 to 0.4 of it, and some lie between.", "The hybrid's gaps of these glasses can miss those of real films by about 2 eV either way. Silica's is 9.9 eV against a measured 8.9 (Afanas'ev and Stesmans, 2000), and MgO's barriers on GaN are 2.3 eV for holes and 0.1 for electrons, against a measured 1.2 and 2.8 (Supardan and colleagues, 2019)."], "quench_ps": 14.1, "partly_crystallised": false, "density_g_cm3": 6.966, "optical_permittivity_zz": 4.041, "gap_ev": {"r2scan": 3.932, "hse06": 5.007, "dielectric_dependent_pbe0": 5.752, "dielectric_dependent_pbe0_with_vibrations": 5.621}, "cations": {"Ga": {"anions_around": 4.0, "median_bond_angstrom": 1.835}, "Ta": {"anions_around": 5.704, "median_bond_angstrom": 1.959}}, "largest_force_left_ev_angstrom": 0.034, "structure_from_learned_potential": {"lattice_angstrom": [[11.503, 0.0, 0.0], [0.0, 11.503, 0.0], [0.0, 0.0, 11.503]], "sites_fractional": [["O", 0.114, 0.7646, 0.0296], ["O", 0.5871, 0.1936, 0.6614], ["O", 0.8371, 0.2102, 0.8313], ["O", 0.7959, 0.0683, 0.0464], ["Ta", 0.9392, 0.1191, 0.1144], ["O", 0.031, 0.9829, 0.0912], ["O", 0.5867, 0.1222, 0.2008], ["O", 0.3983, 0.0599, 0.7438], ["O", 0.7478, 0.7387, 0.4275], ["Ta", 0.2914, 0.3153, 0.9005], ["Ga", 0.6785, 0.1708, 0.8017], ["Ta", 0.6433, 0.5894, 0.7604], ["O", 0.6353, 0.7154, 0.8685], ["O", 0.535, 0.0477, 0.4159], ["Ta", 0.1133, 0.9159, 0.9588], ["O", 0.0682, 0.1908, 0.2254], ["O", 0.9919, 0.1395, 0.6697], ["Ta", 0.8132, 0.3757, 0.8926], ["O", 0.3919, 0.3204, 0.7661], ["O", 0.6033, 0.0701, 0.907], ["O", 0.0248, 0.0302, 0.8729], ["O", 0.3913, 0.1784, 0.9496], ["O", 0.1585, 0.5292, 0.108], ["O", 0.8307, 0.4236, 0.0433], ["Ta", 0.9899, 0.4831, 0.4978], ["O", 0.17, 0.2308, 0.823], ["Ta", 0.0512, 0.7666, 0.3737], ["Ta", 0.3834, 0.9293, 0.645], ["O", 0.4612, 0.281, 0.4869], ["O", 0.5035, 0.3218, 0.242], ["O", 0.5954, 0.504, 0.1193], ["O", 0.3029, 0.6734, 0.9189], ["O", 0.9671, 0.6362, 0.4292], ["O", 0.8462, 0.1734, 0.2409], ["Ta", 0.01, 0.1864, 0.8247], ["Ta", 0.1302, 0.8458, 0.6556], ["O", 0.7925, 0.6431, 0.1879], ["Ga", 0.4508, 0.7248, 0.2112], ["Ta", 0.1955, 0.5159, 0.2735], ["Ta", 0.6379, 0.0242, 0.088], ["O", 0.1411, 0.9186, 0.3565], ["O", 0.9182, 0.1557, 0.454], ["Ta", 0.1608, 0.616, 0.9704], ["O", 0.3606, 0.8424, 0.2632], ["O", 0.7731, 0.394, 0.2792], ["Ta", 0.8114, 0.2682, 0.3702], ["Ta", 0.5975, 0.6656, 0.4631], ["Ta", 0.6349, 0.0596, 0.5502], ["Ta", 0.2217, 0.208, 0.1956], ["O", 0.979, 0.2216, 0.0002], ["O", 0.4425, 0.8633, 0.8229], ["O", 0.6711, 0.2142, 0.4303], ["O", 0.4392, 0.7069, 0.5051], ["O", 0.3931, 0.4874, 0.5967], ["O", 0.7623, 0.9876, 0.4775], ["O", 0.7813, 0.5182, 0.8183], ["O", 0.0671, 0.4481, 0.3438], ["O", 0.0908, 0.8254, 0.8111], ["O", 0.7661, 0.0695, 0.6728], ["O", 0.2145, 0.2582, 0.0463], ["O", 0.342, 0.1502, 0.3301], ["O", 0.1356, 0.6825, 0.2705], ["Ta", 0.0722, 0.4941, 0.7421], ["Ta", 0.4847, 0.3522, 0.6367], ["O", 0.1498, 0.7453, 0.5162], ["Ta", 0.2898, 0.9682, 0.3263], ["O", 0.4902, 0.9577, 0.047], ["O", 0.9579, 0.5627, 0.6457], ["O", 0.6122, 0.4377, 0.6768], ["O", 0.2521, 0.0452, 0.1787], ["O", 0.992, 0.9065, 0.5738], ["O", 0.4854, 0.7202, 0.0593], ["O", 0.3739, 0.5791, 0.2245], ["O", 0.0985, 0.4054, 0.5937], ["O", 0.9775, 0.368, 0.8138], ["O", 0.2092, 0.9807, 0.6611], ["O", 0.9166, 0.8312, 0.2957], ["O", 0.5974, 0.5183, 0.428], ["O", 0.278, 0.3702, 0.2421], ["O", 0.033, 0.5991, 0.8707], ["Ta", 0.426, 0.0293, 0.908], ["Ta", 0.502, 0.1964, 0.3513], ["O", 0.6552, 0.671, 0.6245], ["O", 0.2512, 0.5582, 0.4268], ["O", 0.3004, 0.7825, 0.6633], ["O", 0.3461, 0.96, 0.4867], ["Ta", 0.4672, 0.7198, 0.9008], ["O", 0.6633, 0.3174, 0.8828], ["Ta", 0.4519, 0.4471, 0.1544], ["Ta", 0.306, 0.6226, 0.5647], ["O", 0.6964, 0.8953, 0.1719], ["Ga", 0.7497, 0.4927, 0.1603], ["O", 0.2008, 0.456, 0.8765], ["O", 0.5495, 0.9371, 0.6148], ["O", 0.2635, 0.9669, 0.9454], ["O", 0.1982, 0.5913, 0.6881], ["Ta", 0.8984, 0.046, 0.5687], ["O", 0.4813, 0.5811, 0.8055], ["O", 0.3888, 0.4105, 0.0129], ["O", 0.8693, 0.3799, 0.4868], ["Ta", 0.7612, 0.7749, 0.2702], ["O", 0.5822, 0.7304, 0.2985]]}, "structure_after_r2scan": {"lattice_angstrom": [[11.711, 0.062, -0.343], [0.062, 11.215, -0.403], [-0.343, -0.403, 11.363]], "sites_fractional": [["O", 0.1559, 0.7758, 0.0317], ["O", 0.584, 0.1756, 0.6561], ["O", 0.8305, 0.205, 0.8061], ["O", 0.8051, 0.0684, 0.0377], ["Ta", 0.9522, 0.1253, 0.0911], ["O", 0.0205, 0.9731, 0.1036], ["O", 0.6505, 0.1494, 0.2235], ["O", 0.4208, 0.0192, 0.7348], ["O", 0.7438, 0.7253, 0.4619], ["Ta", 0.2914, 0.306, 0.8704], ["Ga", 0.6725, 0.1652, 0.8031], ["Ta", 0.6557, 0.5753, 0.7821], ["O", 0.66, 0.692, 0.9114], ["O", 0.5222, 0.0406, 0.3865], ["Ta", 0.1416, 0.934, 0.9904], ["O", 0.0852, 0.2064, 0.1944], ["O", 0.9826, 0.0865, 0.6806], ["Ta", 0.8196, 0.3654, 0.9156], ["O", 0.3818, 0.3081, 0.7336], ["O", 0.6139, 0.0624, 0.9084], ["O", 0.0472, 0.0768, 0.9309], ["O", 0.404, 0.1853, 0.9132], ["O", 0.1645, 0.5324, 0.0945], ["O", 0.814, 0.4425, 0.0642], ["Ta", 0.9966, 0.4806, 0.4816], ["O", 0.161, 0.2284, 0.7937], ["Ta", 0.0528, 0.7838, 0.3886], ["Ta", 0.3753, 0.9091, 0.6135], ["O", 0.4635, 0.2944, 0.4629], ["O", 0.4709, 0.2807, 0.1949], ["O", 0.5723, 0.4958, 0.1309], ["O", 0.3323, 0.6602, 0.9368], ["O", 0.985, 0.641, 0.4395], ["O", 0.8787, 0.186, 0.2303], ["Ta", 0.0036, 0.1893, 0.8176], ["Ta", 0.1331, 0.8347, 0.6735], ["O", 0.7589, 0.6522, 0.2268], ["Ga", 0.4504, 0.7256, 0.2361], ["Ta", 0.1929, 0.5299, 0.2687], ["Ta", 0.6584, 0.0327, 0.0978], ["O", 0.1281, 0.934, 0.3442], ["O", 0.894, 0.1289, 0.4554], ["Ta", 0.1849, 0.6148, 0.9634], ["O", 0.3372, 0.8344, 0.2581], ["O", 0.7271, 0.3802, 0.2845], ["Ta", 0.7941, 0.2506, 0.3525], ["Ta", 0.5882, 0.6917, 0.4972], ["Ta", 0.626, 0.0455, 0.5335], ["Ta", 0.2351, 0.2088, 0.1699], ["O", 0.9496, 0.26, 0.9881], ["O", 0.4796, 0.848, 0.8698], ["O", 0.6645, 0.2034, 0.4406], ["O", 0.4199, 0.7356, 0.5341], ["O", 0.3865, 0.5007, 0.6146], ["O", 0.7411, 0.9571, 0.4444], ["O", 0.7974, 0.5016, 0.8266], ["O", 0.0738, 0.4512, 0.3293], ["O", 0.0906, 0.8654, 0.8291], ["O", 0.7606, 0.0351, 0.6496], ["O", 0.2272, 0.2459, 0.0164], ["O", 0.3417, 0.144, 0.3029], ["O", 0.1216, 0.6867, 0.2717], ["Ta", 0.0541, 0.4989, 0.7386], ["Ta", 0.4792, 0.3575, 0.6232], ["O", 0.1834, 0.7681, 0.5044], ["Ta", 0.2747, 0.9737, 0.3106], ["O", 0.4977, 0.01, 0.074], ["O", 0.9335, 0.5393, 0.6327], ["O", 0.6146, 0.4255, 0.674], ["O", 0.2317, 0.0281, 0.1447], ["O", 0.9964, 0.8718, 0.5598], ["O", 0.5107, 0.7358, 0.0971], ["O", 0.3695, 0.5814, 0.226], ["O", 0.1133, 0.4248, 0.5867], ["O", 0.9794, 0.3678, 0.8043], ["O", 0.2118, 0.9687, 0.6526], ["O", 0.905, 0.8396, 0.3298], ["O", 0.5635, 0.5445, 0.4432], ["O", 0.2771, 0.376, 0.2277], ["O", 0.045, 0.6178, 0.8666], ["Ta", 0.4407, 0.0221, 0.9076], ["Ta", 0.5129, 0.1936, 0.3331], ["O", 0.6431, 0.6772, 0.6608], ["O", 0.2604, 0.5626, 0.4253], ["O", 0.3042, 0.7825, 0.6985], ["O", 0.3334, 0.9801, 0.4722], ["Ta", 0.4952, 0.7052, 0.937], ["O", 0.6702, 0.3113, 0.9002], ["Ta", 0.431, 0.435, 0.1468], ["Ta", 0.2934, 0.6324, 0.5773], ["O", 0.6998, 0.9029, 0.1834], ["Ga", 0.7245, 0.4975, 0.1801], ["O", 0.2034, 0.4623, 0.8445], ["O", 0.5445, 0.9159, 0.578], ["O", 0.2855, 0.9739, 0.9356], ["O", 0.1549, 0.6402, 0.673], ["Ta", 0.8866, 0.0096, 0.5526], ["O", 0.5051, 0.5572, 0.8317], ["O", 0.3724, 0.4184, 0.9947], ["O", 0.8881, 0.362, 0.4487], ["Ta", 0.7466, 0.7951, 0.3138], ["O", 0.5679, 0.7714, 0.3417]]}, "run_times": ["r²SCAN and HSE06 on the channel's crystal in our DFT code (8 atoms): 8 s on 16 vCPUs (Intel Xeon).", "melt, quench and vibrations of the glass with PET-MAD, 6 runs (102 atoms): 1,835 to 2,426 s each on 4 vCPUs (AMD EPYC).", "r²SCAN relaxation of the glass in our DFT code, 6 runs (102 atoms): 229 to 603 s each on 16 vCPUs (AMD EPYC).", "levels of the glass in our DFT code, once with HSE06 and twice with dielectric-dependent PBE0, 6 runs (102 atoms): 253 to 460 s each on 16 vCPUs (AMD EPYC, Intel Xeon).", "melt and quench of the insulator on the channel with PET-MAD, 10 runs (275 atoms): 1,042 to 1,812 s each on 16 vCPUs (AMD EPYC).", "r²SCAN relaxation of the stack in our DFT code, 10 runs (371 atoms): 186 to 407 s each on 16 vCPUs (AMD EPYC, Intel Xeon)."]}